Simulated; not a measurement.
{"formula": "Eu3Mn2AmO8", "space_group": "Amm2", "property": "electric field gradients and quadrupole couplings", "method": {"name": "r²SCAN+U (U = 1.7 eV on Mn)", "program": "dft", "known_error": "In our tests on 74 crystals, none a known magnet or with a U, 83 quadrupole couplings lay typically 10% from the measured ones, but small ones can be far off, and in four salts with nearly degenerate d orbitals Fe's Mössbauer splittings were mostly 1.6 to 3 times too large."}, "notes": ["Spin–orbit coupling is left out, which can move the gradients at and beside Eu and Am. In our tests it moved some heavy elements' by next to nothing, and Bi's in Bi₂Se₃ by over half.", "The gradients are those of the magnetic state, whose order, uneven filling of the orbitals or slight distortion can give a site a gradient or an asymmetry that the structure's symmetry forbids. An NQR line leaves out the hyperfine field of that order, which would split it.", "The remaining notes are on the crystal's structure and ground state.", "Nearly all the compounds of Am from which the hull is built are copies of like elements' compounds, so a missing competing phase is likelier than usual.", "r²SCAN can make the volume of a compound of divalent Eu 5% too small. It also binds trivalent Eu too weakly, by about 0.6 eV for each Eu atom beyond its usual error, in our test against measurement.", "A partly filled 5f shell has several states in r²SCAN, and a calculation can end in one that is up to 0.1 eV per atom above the lowest, with another gap and another ranking of the magnetic orders. In our tests against measurement, r²SCAN bound trivalent americium too weakly, by about 0.8 eV for each Am atom, and tetravalent by 0.4. So it can make americium divalent where it really isn't.", "The ground state's moments on americium are the spins alone, without the orbital moments that spin–orbit coupling brings. In trivalent americium, the usual kind, the orbital moment cancels the spin, so americium may really have no moment.", "r²SCAN+U can choose the wrong magnetic order, or give one to a crystal that really has none."], "caution": "Some of these results are doubtful; see the notes after them.", "values": {"sites": null}, "structure": {"cell": {"a": 5.379, "b": 5.38, "c": 12.541}, "sites": [["Eu", "2a", 0, 0, 0.0006], ["Eu", "2a", 0, 0, 0.2866], ["Eu", "2b", 0.5, 0, 0.5], ["Mn", "2a", 0, 0, 0.6421], ["Mn", "2b", 0.5, 0, 0.1435], ["Am", "2b", 0.5, 0, 0.7855], ["O", "2a", 0, 0, 0.4694], ["O", "2a", 0, 0, 0.8175], ["O", "2b", 0.5, 0, 0.3175], ["O", "2b", 0.5, 0, 0.9656], ["O", "8f", 0.2506, 0.2495, 0.6435]], "relaxed_in": "r²SCAN+U (U = 1.7 eV on Mn)", "starting_structure": "a guess, made by putting other elements into another crystal's structure, with its cell estimated from like compounds, by learned potentials and a fit to DFT's volumes"}, "ground_state": {"method": "r²SCAN+U", "program": "dft", "energy_above_hull_meV_per_atom": 30, "magnetic_order": "antiferromagnetic", "kind_of_order_is_decided_in_this_method": false}, "notes_on_the_results": {"notes": ["The gradients are for atoms at rest. Vzz is the tensor's principal value of largest size, in 10²¹ V/m², and η its asymmetry. C_Q is the size of eQVzz/h, for ⁵⁵Mn, which has spin 5/2 and Q = +330 mb (Stone, IAEA, INDC(NDS)-0833, 2021). A site's number counts its element's sites in the structure's order. None is given as a value, since a gradient at Mn didn't settle.", "The gradient at Mn1 didn't settle, since its Vzz of about +0.16 changes by 0.26 on a coarser mesh of k-points.", "At Mn2, Vzz = +0.79 along c and η = 0.16, so ⁵⁵Mn has C_Q = 6.31 MHz and its highest NQR line at 1.88 MHz. A coarser mesh of k-points changes it by 7%.", "By Löwdin's projections, Mn2's d orbitals hold 5.11 electrons, and dxy + dx²−y² − (dxz + dyz)/2 − dz² is −0.27, with z along the axis of Vzz. These counts move charge from anions to cations, so they compare only between sites with like neighbours, and to about 0.03 electron. A positive imbalance makes Vzz more positive, but uneven p orbitals, which aren't counted, often outweigh it.", "Vzz at other sites: Eu1 −4.61, Eu2 −4.83, Eu3 −4.61, Am +43.2 (with η = 0.98, so of unsure sign), O1 +0.06, O2 +1.59, O3 +0.61, O4 +1.21, O5 +5.98. Vzz at Eu is unsure, since the f shell isn't half full, and this calculation can't be relied on for which of its orbitals are filled. Vzz at Am is unsure, since the f shell may be partly filled, and this calculation can't be relied on for which of its orbitals are filled. Vzz at O1 and O3 is unsure, since it changes much with the k-points.", "At another element's site that isn't called unsure, a coarser mesh of k-points may change the gradient by up to a quarter, or by 0.04 × 10²¹ V/m² where it is small.", "The remaining notes are on the crystal's structure and ground state.", "Its Eu has a moment of about 6 μB, which marks it as trivalent, or nearly so. The real trivalent ion has no moment in its ground state, since its orbital moment, which is left out here, cancels its spin. r²SCAN+U also puts its one empty majority-spin 4f level at or just above the Fermi level, which closes any real gap or makes it far too narrow.", "The electrons with a U may settle in several states, and this is the lowest that a search found in this cell.", "r²SCAN puts europium's filled 4f states too high, which often closes a gap. In that functional the crystal's electrons nearly fill whole bands, so the real one may well be a semiconductor. r²SCAN puts the filled 5f levels of americium too high and the empty ones too low, which can close a gap.", "A further run with spin–orbit coupling ended with markedly other moments than the ground state's, which may or may not be the coupling's doing."]}, "run_times": {"this_property": ["r²SCAN+U single point with electric field gradients, with its SCF unconverged, 2 runs (28 atoms, spin-polarised): 9.6 min (168 k-points) and 24 min (294 k-points) on 16 vCPUs (Intel Xeon).", "r²SCAN+U single point with electric field gradients (28 atoms, 294 k-points, spin-polarised): 40 min on 32 vCPUs (Intel Xeon).", "r²SCAN+U single point with electric field gradients (28 atoms, 168 k-points, spin-polarised): 19 min on 16 vCPUs (Intel Xeon).", "r²SCAN+U single point, with its SCF unconverged (28 atoms, 252 k-points, spin-polarised): 21 min on 16 vCPUs (Intel Xeon).", "r²SCAN+U single point (28 atoms, 252 k-points, spin-polarised): 35 min on 32 vCPUs (Intel Xeon).", "Together these used 60 vCPU-hours."]}}